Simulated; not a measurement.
{"formula": "C2H5O6P", "space_group": "P2_1/c", "property": "spin–orbit splittings at the band edges", "method": {"name": "r²SCAN with spin–orbit coupling", "program": "dft", "known_error": "In our tests on 11 semiconductors with no atom heavier than tellurium, r²SCAN's split-off energies were typically 5% under the measured ones (in Carrier and Wei, arXiv:cond-mat/0403409), while its gaps are usually too narrow, and its spin splittings have had only one test against measurement (Sakano et al., arXiv:1205.3005)."}, "notes": ["The bands, and so the gap, were made self-consistent with spin–orbit coupling, with no atom moved.", "The crystal has an inversion, which with time reversal keeps every level twofold, so no band's spins are split.", "Coordinates of k are in the reciprocal axes of the conventional cell.", "The remaining notes are on the crystal's structure and ground state.", "In a crystal of molecules, the gap in r²SCAN+rVV10 was typically 35 to 45% narrower than by G₀W₀ in our tests."], "values": {"r²SCAN_gap_without_the_coupling_eV": 5.74, "r²SCAN_gap_with_the_coupling_eV": 5.74, "valence_top_at": "near k = (0, 0.46, 0)", "conduction_bottom_at": "zone-boundary point k = (0.5, 0.5, 0)", "valence_spin_splitting_meV": 0, "valence_spin_splitting_coefficient_α_eV_Å": 0, "conduction_spin_splitting_meV": 0, "conduction_spin_splitting_coefficient_α_eV_Å": 0}, "structure": {"cell": {"a": 14.605, "b": 4.647, "c": 8.045, "beta": 104.58}, "sites": [["C", "4e", 0.1166, 0.1658, 0.1103], ["C", "4e", 0.2074, 0.1737, 0.6834], ["H", "4e", 0.0164, 0.6888, 0.4145], ["H", "4e", 0.2008, -0.0392, 0.6238], ["H", "4e", 0.218, 0.1427, 0.8215], ["H", "4e", 0.3487, 0.7085, 1.0079], ["H", "4e", 0.4889, 0.2103, 0.855], ["P", "4e", 0.3632, 0.0182, 0.2781], ["O", "4e", 0.0439, 0.2113, 0.6483], ["O", "4e", 0.1129, 0.5507, 0.5216], ["O", "4e", 0.2841, 0.1804, 0.1409], ["O", "4e", 0.3084, 0.6338, 0.8942], ["O", "4e", 0.4111, 0.6779, 0.6786], ["O", "4e", 0.4306, 0.2363, 0.3934]], "relaxed_in": "r²SCAN+rVV10", "starting_structure": "a measured one from the Crystallography Open Database"}, "ground_state": {"method": "r²SCAN+rVV10", "program": "dft", "energy_above_hull_meV_per_atom": 102, "magnetic_order": "none"}, "notes_on_the_results": {"notes": ["Without the coupling, neither edge is a threefold level that lies clear of the other bands, so no split-off energy is given.", "The remaining notes are on the crystal's structure and ground state.", "Its volume ends 7% smaller than in the measured structure from which it began. The calculation leaves out thermal and zero-point expansion."]}, "run_times": {"this_property": ["r²SCAN single point, 2 runs (56 atoms): 4 s (18 k-points) and 22 s (80 k-points) on 16 vCPUs.", "r²SCAN single point with band energies, 3 runs (56 atoms, 18 k-points): from 5 s (bands at 8 k-points) to 15 s (bands at 54 k-points) on 16 vCPUs (AMD EPYC), summing to 32 s.", "r²SCAN+SOC single point with band energies (56 atoms, 18 k-points, with a search for the band edges over many further k-points): 23 s on 16 vCPUs (AMD EPYC).", "Together these used 22 vCPU-minutes."]}}